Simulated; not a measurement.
{"formula": "LaYNi2B2N2", "space_group": "P4mm", "property": "optical response and colour of a metal", "method": {"name": "r²SCAN", "program": "dft", "known_error": "In our tests on 21 metals, its reflectance near 633 nm missed the measured one by 4 percentage points in the median, but by 19 to 28 in copper, TiN and AuAl₂, and in an earlier test by 38 in VN."}, "notes": ["The spectrum is that of independent particles, without local fields or spin–orbit coupling. The free electrons' damping isn't calculated, but taken as 0.1 eV. The transitions between bands are smeared by 0.1 eV, and their lifetimes, which would smooth peaks and dips, are left out.", "A reflectance is a flat surface's at normal incidence, and the colour is that of its mirror reflection in daylight. They and ε are means over polarisations. The film is free-standing and has that mean ε, and the sunlight is AM1.5G. The sphere is far smaller than the wavelength, and a value for a range is a mean over photon energy. The dip is the lowest clear local minimum from 390 to 750 nm, and its place is only rough.", "r²SCAN misplaces the f levels of La, so the transitions from or to them are unreliable.", "The lowest plasmon is taken as the first energy at which ε₁ rises through zero with an ε₂ under 2, or under 5 if that zero is sharp. The strongest peak of energy loss can lie far higher. Over 8 eV ε₁ often grazes zero, so the plasmon can be many eV wide, and another zero could have counted. Its energy hasn't been tested against measurement."], "values": {"unscreened_plasma_energy_of_free_electrons_eV": 4.46, "least_unscreened_plasma_energy_over_polarisations_eV": 4.41, "polarisation_of_plasmon_and_onset": "none, as they are those of the mean ε", "lowest_plasmon_eV": 14.76, "interband_onset_eV": null, "reflectance_percent": {"450 nm": 32, "550 nm": 35, "633 nm": 34, "650 nm": 33}, "permittivity_at_633_nm": {"ε1": 2.4, "ε2": 6.9}, "dip_in_reflectance": {"wavelength_nm": 480, "reflectance_percent": 31}, "interband_ε2": {"0.5 eV": 30, "0.75 eV": 23, "1 eV": 15, "1.25 eV": 7.0, "1.5 eV": 5.6, "2 eV": 6.8, "3 eV": 8.3, "5 eV": 5.2}, "colour_CIELAB": {"L*": 65, "a*": -1, "b*": 4, "C*": 4}, "sunlight_absorbed_by_an_opaque_piece_percent": 50, "daylight_through_a_10_nm_film_percent": 47, "width_of_hyperbolic_range_eV": 0.0, "absorption_of_a_small_sphere_in_water_um2_per_um3": {"400 to 700 nm": 20, "700 to 1350 nm": 14}, "mean_interband_ε2_from_800_to_2500_nm": 15}, "structure": {"cell": {"a": 3.594, "c": 7.582}, "sites": [["La", "1a", 0, 0, 0], ["Y", "1b", 0.5, 0.5, 0.3428], ["Ni", "2c", 0.5, 0, 0.6682], ["B", "1a", 0, 0, 0.5187], ["B", "1b", 0.5, 0.5, 0.8273], ["N", "1a", 0, 0, 0.3278], ["N", "1b", 0.5, 0.5, 0.0208]], "relaxed_in": "r²SCAN", "starting_structure": "a calculated one from the Open Quantum Materials Database"}, "ground_state": {"method": "r²SCAN", "program": "dft", "energy_above_hull_meV_per_atom": 44, "magnetic_order": "none"}, "notes_on_the_results": {"notes": ["The free electrons' plasma energy is 4.46 eV (4.5 across c and 4.4 along c). The mean ε₁ first rises through zero at 1.67 eV, but with an ε₂ of 7.0 that is too damped to count as a plasmon. The lowest zero that is sharp, or has little loss, is the plasmon at 14.76 eV. By axis, the lowest plasmons are: none under 8 eV (a zero at 1.59 eV is too damped) across c and 6.79 eV (a zero at 1.70 eV is too damped) along c.", "Up to 8 eV, the mean ε₂ of the transitions between bands has local peaks of 8.6 at 3.1 eV and 5.9 at 6.4 eV. It is already over 1 at 0.3 eV, the lowest energy that is looked at, so no onset is given. A clear window, in which it stays under 1 just above the plasmon, is looked for only where the plasmon lies under 5 eV.", "At 633 nm, depending on the polarisation, it reflects 37% across c and 27% along c, a contrast of 9 points by the unrounded values.", "Between 0.5 and 5 eV, a small sphere of it in water absorbs with its most prominent peak at 1.52 eV, where its cross-section for each volume is 24 μm² per μm³ and ε is −5.1 + 6.1i for the polarisation that absorbs most. By 5 eV that cross-section has risen further, to 39. The sphere's plasmon needs ε₁ near −3.5 and a small ε₂.", "From 3.14 eV to 4.45 eV, ε₁ is negative for one polarisation and positive for another, and that is the widest of several such stretches. But to count as hyperbolic it has to be larger in size than ε₂ in both, and no such range is 0.05 eV wide. Within that stretch it comes nearest at 3.76 eV, where ε is 2.0 + 5.0i across c and −2.5 + 7.7i along c."]}, "run_times": {"this_property": ["r²SCAN single point with independent-particle optics (8 atoms, 576 k-points, 99 bands, k·p interpolation between the k-points): 72 s on 4 vCPUs (AMD EPYC)."]}}